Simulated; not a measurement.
{"material": "amorphous As₃₉S₄₀Se₂₁", "family": "selector and phase-change alloys", "design": {"base": "Se", "second": "As", "second_percent": 39, "third": "S", "third_percent": 40, "fourth": null, "fourth_percent": 0}, "nominal_atomic_percent": {"As": 39.0, "S": 40.0, "Se": 21.0}, "method": "One cell of this glass, which learned potentials quenched from the melt and DFT then relaxed. One cell's values scatter about the glass's. The melts were cooled under a load, which was chosen to bring six trial glasses near their measured densities. So fast a quench leaves more disorder than a real glass has, and the composition may really crystallise or unmix. VASP then calculated the cells in r²SCAN+rVV10 at one k-point, without spin. A cell counts as relaxed if no force is over 0.15 eV/Å. A learned potential proposes how the ions follow a strain or a field, and directions in which it slides are pinned. That can leave one cell's modulus a fifth too high. The moduli are Voigt's averages, an upper bound. Neighbours are counted within 0.4 Å of the sum of their covalent radii but not across four-membered rings, and their means are over the atoms. The mean bond length averages each kind of bond's median. The formation energy is from the elements' crystals and molecules, whose runs had their own cutoff and k-meshes, with no correction. The electrons' responses are plain r²SCAN's. The spectrum is of independent electrons on a finer mesh, with the empty bands raised by HSE06's shift. Tauc's line is fitted where α is 100,000 to 400,000 per cm. The index is at 1550 nm, from that spectrum alone. The index leaves out the defects' absorption, below the Tauc gap or under 0.25 eV in r²SCAN. A nearly gapless cell's index can be a fifth from the others'.", "check_against_measurements": {"summary": "Against measurements on chalcogenide films and glasses, this method's mean error, and its root-mean-square error in a change, were: density 3% low and 4% (32 cases, and 1 with no value); Young's modulus 14% low and 20% (32 cases); index 7% high and 11% (18 cases); dielectric constant κ 4% high and 24% (8 cases, and 2 with no value); Tauc gap 22% low and 29% (27 cases). Over amorphous materials of all sorts, they were 1% high and 2% for 50 bond lengths, and 1% high and 13% for 53 coordination numbers. Between like materials the Tauc gap did no better than predicting no change. There were too few cases to judge dielectric constant κ. No formation energy or thermal conductivity was compared.", "properties": {"density": {"bar": "met", "least_change_taken_as_resolved": "10%"}, "Young's modulus": {"bar": "missed, with an error in a change of 20%, against a bar of 13% and 44% for predicting no change", "least_change_taken_as_resolved": "22%"}, "refractive index": {"bar": "missed, with an error in a change of 11%, against a bar of 3.5% and 22% for predicting no change", "least_change_taken_as_resolved": "13%"}, "mean bond length": {"bar": "missed, with an error in a change of 2.7% among films, against a bar of 2% and 22% for predicting no change", "least_change_taken_as_resolved": "4%"}, "mean coordination number": {"bar": "missed, with an error in a change of 13% (15% among films), against a bar of 10% and 69% for predicting no change", "least_change_taken_as_resolved": "17%"}}, "failed": {"Tauc gap, between like materials": "an error in a change of 29%, against a bar of 9% and 24% for predicting no change"}}, "atoms_in_the_cell": {"As": 40, "S": 41, "Se": 21}, "density_g_per_cm3": 3.529, "youngs_modulus_gpa": 14.66, "mean_coordination": 2.392, "mean_bond_length_angstrom": 2.327, "formation_energy_ev_per_atom": -0.05, "bulk_modulus_gpa": 12.911, "shear_modulus_gpa": 5.592, "failures": [], "structure_from_the_learned_potential": {"cubic_cell_side_angstrom": 14.028, "positions_angstrom": {"As": [[8.808, 0.045, 8.648], [6.021, 11.971, 13.9], [4.586, 8.54, 7.289], [3.992, 0.379, 0.527], [9.43, 10.134, 3.347], [9.597, 4.81, 5.124], [11.135, 1.067, 11.187], [5.327, 8.176, 0.842], [3.145, 0.004, 3.986], [11.626, 7.858, 4.974], [13.348, 4.626, 7.84], [6.067, 0.915, 2.977], [6.534, 11.934, 8.062], [1.178, 7.51, 1.089], [5.424, 7.395, 4.076], [2.915, 10.469, 9.86], [12.155, 11.531, 4.868], [3.781, 5.245, 13.281], [0.631, 7.547, 9.617], [1.982, 4.176, 2.422], [12.475, 3.924, 2.137], [5.658, 2.653, 10.954], [3.855, 13.835, 10.985], [9.099, 2.869, 2.493], [8.031, 3.667, 7.744], [13.214, 6.169, 12.64], [2.458, 4.93, 8.136], [10.371, 3.554, 13.279], [11.571, 12.438, 0.493], [13.844, 12.054, 12.295], [9.8, 7.501, 12.007], [0.909, 13.194, 6.145], [6.371, 6.128, 11.536], [0.931, 11.202, 1.416], [6.424, 4.085, 4.776], [7.461, 8.379, 5.17], [6.994, 9.45, 11.455], [11.976, 9.581, 7.797], [11.853, 1.381, 7.724], [7.944, 5.721, 1.264]], "S": [[6.793, 9.192, 7.18], [5.09, 2.942, 3.322], [7.897, 12.516, 1.07], [0.272, 2.731, 2.794], [12.423, 3.012, 0.042], [10.077, 12.151, 4.172], [8.784, 11.889, 8.041], [3.714, 1.889, 10.069], [4.229, 12.23, 1.262], [5.27, 13.735, 4.71], [4.281, 8.88, 13.184], [7.274, 10.277, 3.941], [11.135, 2.641, 9.534], [7.443, 7.534, 13.943], [1.54, 9.28, 2.463], [11.695, 11.276, 12.597], [0.865, 4.075, 9.477], [13.506, 13.575, 13.941], [11.712, 5.632, 5.466], [3.565, 10.513, 7.698], [9.728, 2.892, 6.441], [2.185, 1.014, 5.781], [10.159, 5.371, 0.593], [13.251, 2.726, 6.613], [0.981, 5.331, 6.466], [10.238, 8.74, 6.549], [8.376, 5.743, 6.83], [13.538, 0.467, 8.965], [12.188, 13.403, 10.027], [12.01, 11.725, 7.173], [4.871, 5.622, 5.364], [2.725, 7.066, 8.97], [6.57, 0.186, 8.592], [1.09, 10.461, 13.343], [6.176, 2.88, 6.637], [6.005, 7.887, 10.178], [4.492, 5.987, 1.238], [5.92, 0.162, 13.375], [11.161, 2.4, 3.264], [0.698, 9.823, 9.581], [8.614, 6.799, 3.056]], "Se": [[1.28, 7.061, 11.86], [2.349, 0.25, 12.798], [2.288, 11.893, 4.605], [9.251, 9.353, 10.555], [6.124, 11.452, 10.457], [8.962, 0.068, 11.078], [0.974, 6.263, 3.132], [8.674, 5.615, 10.962], [3.79, 8.812, 5.039], [9.067, 10.667, 0.966], [13.061, 13.755, 4.684], [12.612, 10.781, 1.937], [5.289, 3.316, 13.278], [1.72, 4.185, 0.02], [5.428, 4.713, 9.758], [11.825, 7.042, 10.805], [13.563, 8.54, 6.284], [2.235, 12.778, 9.531], [8.985, 1.867, 0.314], [12.839, 7.668, 0.477], [8.245, 1.117, 3.917]]}}, "structure_relaxed_by_dft": {"cubic_cell_side_angstrom": 14.109, "positions_angstrom": {"As": [[8.81, 13.968, 8.642], [6.175, 12.025, 14.053], [4.498, 8.521, 7.088], [4.058, 0.315, 0.481], [9.529, 10.343, 3.511], [9.771, 5.009, 5.241], [11.138, 1.114, 11.231], [5.244, 8.175, 0.617], [3.25, 14.086, 3.951], [11.851, 8.026, 5.071], [13.394, 4.586, 8.017], [6.1, 1.044, 2.92], [6.535, 11.796, 8.043], [1.086, 7.565, 1.228], [5.613, 7.367, 4.009], [2.915, 10.442, 9.82], [12.157, 11.704, 5.017], [3.68, 5.137, 13.128], [0.606, 7.632, 9.807], [1.957, 4.07, 2.273], [12.524, 3.954, 2.038], [5.699, 2.498, 11.01], [3.877, 13.806, 11.015], [9.132, 2.978, 2.446], [8.249, 3.625, 7.744], [13.121, 6.507, 12.776], [2.444, 5.043, 8.253], [10.32, 3.556, 13.26], [11.661, 12.458, 0.566], [13.963, 12.044, 12.464], [9.638, 7.526, 12.273], [0.981, 13.287, 6.135], [6.4, 5.983, 11.487], [0.866, 11.19, 1.518], [6.528, 4.121, 4.804], [7.599, 8.383, 5.183], [6.58, 9.287, 11.501], [12.059, 9.781, 7.924], [12.022, 1.322, 7.786], [8.06, 5.978, 1.38]], "S": [[6.752, 9.036, 7.205], [5.112, 3.051, 3.395], [8.057, 12.619, 1.073], [0.209, 2.699, 2.659], [12.418, 3.082, 14.026], [10.131, 12.411, 4.241], [8.776, 11.743, 8.079], [3.72, 1.825, 10.158], [4.36, 12.293, 1.318], [5.385, 13.901, 4.672], [4.403, 8.944, 12.851], [7.356, 10.364, 4.085], [11.192, 2.626, 9.56], [7.374, 7.682, 13.911], [1.462, 9.296, 2.629], [11.803, 11.273, 12.763], [0.913, 4.141, 9.634], [13.64, 13.546, 0.024], [11.888, 5.794, 5.644], [3.496, 10.487, 7.62], [9.941, 3.006, 6.326], [2.26, 1.004, 5.728], [10.142, 5.407, 0.514], [13.438, 2.723, 6.735], [0.886, 5.466, 6.658], [10.394, 8.936, 6.571], [8.512, 5.776, 7.034], [13.674, 0.498, 9.099], [12.347, 13.534, 10.194], [12.038, 11.948, 7.298], [4.999, 5.694, 5.417], [2.702, 7.155, 9.193], [6.563, 14.062, 8.604], [1.043, 10.371, 13.548], [6.359, 2.88, 6.656], [6.054, 7.707, 10.038], [4.326, 6.083, 0.964], [5.989, 0.092, 13.393], [11.212, 2.468, 3.19], [0.655, 9.896, 9.684], [9.013, 7.194, 2.874]], "Se": [[1.194, 7.266, 12.107], [2.371, 0.006, 12.861], [2.381, 11.956, 4.639], [9.027, 9.513, 11.122], [6.012, 11.373, 10.488], [9.02, 14.077, 11.055], [1.03, 6.149, 3.158], [8.756, 5.669, 10.98], [4.031, 8.948, 4.772], [9.183, 10.721, 1.102], [13.196, 13.854, 4.683], [12.649, 10.757, 2.037], [5.302, 3.303, 13.296], [1.613, 4.196, 13.988], [5.598, 4.541, 9.717], [11.762, 7.657, 11.091], [13.718, 8.771, 6.474], [2.266, 12.775, 9.53], [8.975, 1.904, 0.291], [12.796, 7.764, 0.707], [8.279, 1.23, 3.867]]}}, "run_times": ["melt and quench on a learned NEP in LAMMPS, and an anneal on PET-MAD-S 1.6, 6 runs (98 to 102 atoms): 779 to 1,226 s each on 4 vCPUs (AMD EPYC, Intel Xeon).", "r²SCAN+rVV10 relaxation in VASP, 6 runs (98 to 102 atoms): 413 to 1,302 s each on 16 vCPUs (AMD EPYC, Intel Xeon).", "r²SCAN response to a field in VASP, 4 runs (98 to 102 atoms): 949 to 1,928 s each on 16 vCPUs (AMD EPYC, Intel Xeon).", "r²SCAN+rVV10 force constants in VASP, 4 runs (98 to 102 atoms): 506 to 708 s each on 16 vCPUs (AMD EPYC, Intel Xeon).", "r²SCAN+rVV10 elastic constants in VASP, 6 runs (98 to 102 atoms): 616 to 1,120 s each on 16 vCPUs (AMD EPYC, Intel Xeon).", "HSE06 levels in VASP, 4 runs (98 to 102 atoms): 138 to 269 s each on 16 vCPUs (AMD EPYC).", "r²SCAN optical spectrum in VASP, 4 runs (98 to 102 atoms): 492 to 813 s each on 16 vCPUs (AMD EPYC)."]}